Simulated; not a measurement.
{"series": "The size of Co on a site of Al in metals", "what_changes": "the host", "about": "These values are gathered from the members' own records, and the series may have further members that aren't given here. A pair of members is compared in the methods that have both. The methods disagree on it if two put it in opposite orders, each by more than any stated margin, and it's otherwise too close to tell if one is within that margin. Signs are counted likewise. A percentage is null where the mean size is within the margin. Agreement between methods doesn't show that they're right.", "quantities": [{"quantity": "the relaxation volume, in Å³", "methods_and_checks": ["Plane-wave PAW DFT, from supercells' stresses, with each method on its own lattice. On about 4×4×4 k-points the main method (PBEsol, or RPBE in Fe, Co and Ni) missed 63 measured volumes of solutes and vacancies in elemental metals by just over 25% of their mean size on average, with every clear sign right, which narrowly fails a mark that was set beforehand. It was worst in iron and for both vacancies that were checked, whose contractions came out about twice the measured ones. No compound was checked. The series' departures from straight lines depend on the k-mesh, and are unsure."], "members": [{"member": "B2 NiAl", "PBEsol": -2.9, "r²SCAN": -1.2, "RPBE": -2.3}, {"member": "B2 RuAl", "PBEsol": -2.3, "r²SCAN": -1.1, "RPBE": -1.6}, {"member": "L1₂ Al3Sc", "PBEsol": -6.7, "r²SCAN": -5.1, "RPBE": -6.3}, {"member": "θ-phase CuAl2", "PBEsol": -8.6, "r²SCAN": -6.0, "RPBE": -7.6}], "agreement": {"margin": 0.7, "all methods": {"on_each_member's_sign": {"agree": 4, "disagree": 0}, "on_each_pair's_order": {"agree": 5, "disagree": 0, "too_close_to_tell": 1}}, "r²SCAN against PBEsol": {"on_each_member's_sign": {"agree": 4, "disagree": 0}, "on_each_pair's_order": {"agree": 5, "disagree": 0, "too_close_to_tell": 1}, "mean_difference": 1.77, "mean_absolute_difference_as_percent_of_the_mean_size": 34.6, "mean_absolute_difference_in_changes_between_members_as_percent_of_their_mean_size": 18.9}, "RPBE against PBEsol": {"on_each_member's_sign": {"agree": 4, "disagree": 0}, "on_each_pair's_order": {"agree": 5, "disagree": 0, "too_close_to_tell": 1}, "mean_difference": 0.675, "mean_absolute_difference_as_percent_of_the_mean_size": 13.2, "mean_absolute_difference_in_changes_between_members_as_percent_of_their_mean_size": 8.4}}}]}